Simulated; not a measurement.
{"formula": "Pd14AuSb", "space_group": "Amm2", "property": "orbital make-up of the electronic states", "method": {"name": "r²SCAN, with Löwdin's projections of the states", "program": "our DFT code", "known_error": "In our tests on 61 crystals, our DFT code and VASP agreed within 0.05 eV on a centre and 1 point on a share nine times in ten, but another choice of orbitals often changes a share by 10 to 60% of itself, and typically moves a centre by 0.1 eV, or by 0.3 for an early metal's d and 0.7 for a metal's p."}, "notes": ["Our DFT code projects the states on free atoms' orbitals, made orthogonal by Löwdin's method, and our own script averages over energy, so counts and shares are approximate.", "A shell's centre is the mean energy of the middle 80% of its filled states, over all its element's atoms, and its marks are the means around their 10% and 90% points. Its count includes its share of the bonds, so a formally empty shell has one too.", "Energies are from the Fermi level, and states are counted down to −12 eV, or −17 for Sb 5s and Sb 5p. A shell may have gaps between its marks, so its centre is a mean and needn't be a level. Weight in a distant band can pull a mark far out, and the centre too.", "Densities of states are of both spins, and are converged to about 5%, except beside narrow peaks and in dips. Those at the Fermi level are averaged over about 0.1 eV, so beside a steep edge they take in its tail.", "The rest of the states lies in shells that aren't named, such as most elements' outer s, or in no orbital, as between the atoms. Most metals' empty p shells aren't projected on, so their neighbours' counts and shares take in part of that weight.", "These states are calculated without spin–orbit coupling, which would split Au 5d and Sb 5p."], "caution": "The crystal's structure or ground state is in some doubt; see the notes after the results.", "values": {"filled_shells": {"Pd 4d": {"electrons_per_atom": 9.3, "centre_eV": -2.45, "lower_mark_eV": -4.5, "upper_mark_eV": -0.5}, "Au 5d": {"electrons_per_atom": 9.7, "centre_eV": -4.53, "lower_mark_eV": -5.9, "upper_mark_eV": -1.7}, "Sb 5s": {"electrons_per_atom": 1.6, "centre_eV": -10.22, "lower_mark_eV": -11.5, "upper_mark_eV": -2.1}, "Sb 5p": {"electrons_per_atom": 3.0, "centre_eV": -5.04, "lower_mark_eV": -6.8, "upper_mark_eV": -1.6}}, "states_at_the_fermi_level_per_eV_per_atom": 1.18, "mean_states_per_eV_per_atom_in_ranges_from_the_fermi_level": {"−1.5 to 0 eV": 1.71, "−0.3 to 0 eV": 1.7, "0 to 0.3 eV": 0.81, "0 to 1.5 eV": 0.41}, "shares_at_the_fermi_level_percent": {"Pd 4d": 91, "Sb 5p": 1, "Au 5d": 1, "Sb 5s": 1, "the rest": 6}, "states_at_the_fermi_level_per_eV_per_atom_of_its_element": {"Pd 4d": 1.23, "Au 5d": 0.17, "Sb 5s": 0.11, "Sb 5p": 0.27}}, "structure": {"cell": {"a": 9.12, "b": 5.673, "c": 9.544}, "sites": [["Pd", "2a", 0, 0, 0], ["Pd", "2a", 0, 0, 0.499], ["Pd", "4c", 0.2458, 0, 0.1711], ["Pd", "4c", 0.2485, 0, 0.6708], ["Pd", "4d", 0, 0.2494, 0.7494], ["Pd", "4e", 0.5, 0.249, 0.0928], ["Pd", "8f", 0.2489, 0.2482, 0.9213], ["Au", "2b", 0.5, 0, 0.3419], ["Sb", "2b", 0.5, 0, 0.8419]], "relaxed_in": "r²SCAN", "starting_structure": "a calculated one from the Alexandria database"}, "ground_state": {"method": "r²SCAN", "program": "our DFT code", "energy_above_hull_meV_per_atom": 47, "magnetic_order": "ferromagnetic", "kind_of_order_is_decided_in_this_method": false}, "notes_on_the_results": {"notes": ["Within 1.5 eV of the Fermi level the density of states, per eV and atom and averaged over about 0.1 eV, is highest (2.09) at −0.35 eV. Within 1.5 eV of the Fermi level it is lowest (0.24) at +1.10 eV.", "The remaining notes are on the crystal's structure and ground state.", "The magnetic order is undecided, since the lowest states are too close to rank with confidence. DFT often gives a metal weak moments that the real one lacks, so this one's may not be real."]}, "run_times": {"this_property": ["Our DFT code, r²SCAN single point with density of states (16 atoms, 196 k-points, 1,568-point k-mesh for the density of states, spin-polarised): 7.0 min on 16 vCPUs (Intel Xeon)."]}}